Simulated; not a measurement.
{"formula": "K2TlVTe4", "space_group": "I-42m", "property": "band gap", "method": {"name": "HSE06, without phonons or spin–orbit coupling, but for the values that name the coupling", "program": "dft", "known_error": "In our tests on 150 semiconductors to which it gave 1 to 4 eV, HSE06 missed the measured gap by 0.3 eV on average, and was up to about 1 eV too narrow in ionic ones."}, "notes": ["The change that spin–orbit coupling makes to the gap is from HSE06 made self-consistent with it.", "In our tests on 16 gaps under 4 eV, HSE06 with the coupling was 0.2 eV narrower than measured on average, and it can be 1 eV narrower in an ionic crystal.", "Coordinates of k are in the reciprocal axes of the conventional cell."], "structure": {"cell": {"a": 8.345, "c": 8.116}, "sites": [["K", "4c", 0, 0.5, 0], ["Tl", "2a", 0, 0, 0], ["V", "2b", 0, 0, 0.5], ["Te", "8i", 0.1679, 0.1679, 0.3104]], "relaxed_in": "r²SCAN+rVV10", "starting_structure": "a calculated one from the Alexandria database"}, "values": {"band_gap_eV": 1.51, "gap_type": "direct", "valence_top_at": "zone-boundary point k = (1, 0, 0)", "conduction_bottom_at": "zone-boundary point k = (1, 0, 0)", "least_direct_gap_eV": 1.51, "band_gap_with_spin_orbit_eV": 1.38, "least_direct_gap_with_spin_orbit_eV": 1.38}, "ground_state": {"method": "r²SCAN+rVV10", "program": "dft", "energy_above_hull_meV_per_atom": 47, "band_gap_eV": 0.87, "band_gap_with_spin_orbit_eV": 0.77, "magnetic_order": "none"}, "run_times": {"this_property": ["HSE06 single point, 2 runs (8 atoms): 13 s (4×4×4 k-mesh) and 17 s (16 k-points) on 16 vCPUs.", "HSE06+SOC single point (8 atoms, 16 k-points): 72 s on 16 vCPUs (Intel Xeon).", "Together these used 27 vCPU-minutes."]}}